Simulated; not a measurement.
{"formula": "Ge2SeS", "space_group": "Pmc2_1", "property": "infrared spectrum", "method": {"name": "r²SCAN+rVV10, from the harmonic vibrations at Γ and the Born charges, with the response to a field in r²SCAN", "program": "dft", "known_error": "In our tests of r²SCAN on 200 measured infrared and Raman lines of 41 crystals, half of the frequencies were within 1.6% and nine in ten within 7%, soft ones worst, but no intensity was compared with a measurement."}, "notes": ["By symmetry, the optical modes are 4A2, seen in Raman spectra alone; and 7A1 + 3B1 + 7B2, seen in both Raman and infrared spectra.", "Only a few kinds of bond are examined in naming a mode's motion, so it may also stretch others.", "The lines are at their harmonic, transverse frequencies. Stability away from Γ wasn't calculated. Intensities are areas, averaged over directions and for a mole of the formula as it's written. A relative one has the largest as 100, and is null where symmetry forbids the line. Brackets give the direction of the field that is absorbed. Only the main shares of the kinetic energy are given.", "The remaining notes are on the crystal's structure and ground state.", "The gap in r²SCAN+rVV10 is typically 20 to 30% too narrow, by our tests."], "caution": "Some of these results are doubtful; see the notes after them.", "values": {"infrared_active_lines": 17, "strongest_line_cm-1": 223, "its_intensity_km_per_mol": 334, "total_intensity_km_per_mol": 1606, "highest_polar_longitudinal_frequency_cm-1": 323, "lines": [{"frequency_cm-1": 39, "symmetry": "A1 (∥ c)", "relative_intensity": 0, "raman_active": true, "kinetic_energy": "Ge 59%, Se 29%"}, {"frequency_cm-1": 42, "symmetry": "A2", "relative_intensity": null, "raman_active": true, "kinetic_energy": "Ge 59%, Se 31%"}, {"frequency_cm-1": 62, "symmetry": "B2 (∥ b)", "relative_intensity": 0, "raman_active": true, "kinetic_energy": "Ge 62%, Se 26%"}, {"frequency_cm-1": 85, "symmetry": "A2", "relative_intensity": null, "raman_active": true, "kinetic_energy": "Ge 78%"}, {"frequency_cm-1": 87, "symmetry": "B1 (∥ a)", "relative_intensity": 1, "raman_active": true, "kinetic_energy": "Ge 80%"}, {"frequency_cm-1": 93, "symmetry": "A1 (∥ c)", "relative_intensity": 2, "raman_active": true, "kinetic_energy": "Ge 70%, Se 23%"}, {"frequency_cm-1": 97, "symmetry": "B2 (∥ b)", "relative_intensity": 6, "raman_active": true, "kinetic_energy": "Ge 59%, Se 29%"}, {"frequency_cm-1": 106, "symmetry": "A1 (∥ c)", "relative_intensity": 4, "raman_active": true, "kinetic_energy": "Ge 67%, S 16%, Se 16%"}, {"frequency_cm-1": 119, "symmetry": "B2 (∥ b)", "relative_intensity": 0, "raman_active": true, "kinetic_energy": "Ge 65%, Se 21%"}, {"frequency_cm-1": 176, "symmetry": "A1 (∥ c)", "relative_intensity": 45, "raman_active": true, "kinetic_energy": "Se 51%, Ge 48%", "motion": "stretches Ge–Se"}, {"frequency_cm-1": 177, "symmetry": "B1 (∥ a)", "relative_intensity": 88, "raman_active": true, "kinetic_energy": "Se 51%, Ge 48%", "motion": "stretches Ge–Se"}, {"frequency_cm-1": 177, "symmetry": "A2", "relative_intensity": null, "raman_active": true, "kinetic_energy": "Se 54%, Ge 46%", "motion": "stretches Ge–Se"}, {"frequency_cm-1": 187, "symmetry": "B2 (∥ b)", "relative_intensity": 10, "raman_active": true, "kinetic_energy": "Ge 53%, Se 41%", "motion": "stretches Ge–Se"}, {"frequency_cm-1": 215, "symmetry": "A1 (∥ c)", "relative_intensity": 3, "raman_active": true, "kinetic_energy": "Ge 51%, Se 49%", "motion": "stretches Ge–Se"}, {"frequency_cm-1": 215, "symmetry": "B2 (∥ b)", "relative_intensity": 76, "raman_active": true, "kinetic_energy": "Ge 51%, Se 46%", "motion": "stretches Ge–Se"}, {"frequency_cm-1": 222, "symmetry": "A2", "relative_intensity": null, "raman_active": true, "kinetic_energy": "S 82%, Ge 16%", "motion": "stretches Ge–S"}, {"frequency_cm-1": 223, "symmetry": "B1 (∥ a)", "relative_intensity": 100, "raman_active": true, "kinetic_energy": "S 81%, Ge 16%", "motion": "stretches Ge–S"}, {"frequency_cm-1": 257, "symmetry": "A1 (∥ c)", "relative_intensity": 48, "raman_active": true, "kinetic_energy": "S 74%, Ge 26%", "motion": "stretches Ge–S"}, {"frequency_cm-1": 268, "symmetry": "B2 (∥ b)", "relative_intensity": 19, "raman_active": true, "kinetic_energy": "S 69%, Ge 28%", "motion": "stretches Ge–S"}, {"frequency_cm-1": 288, "symmetry": "A1 (∥ c)", "relative_intensity": 49, "raman_active": true, "kinetic_energy": "S 77%, Ge 23%", "motion": "stretches Ge–S"}, {"frequency_cm-1": 312, "symmetry": "B2 (∥ b)", "relative_intensity": 28, "raman_active": true, "kinetic_energy": "S 71%, Ge 26%", "motion": "stretches Ge–S"}]}, "structure": {"cell": {"a": 3.703, "b": 4.499, "c": 10.748}, "sites": [["Ge", "2a", 0, 0.1086, 0], ["Ge", "2b", 0.5, 0.3558, 0.2485], ["Se", "2a", 0, 0.2617, 0.7685], ["S", "2b", 0.5, 0.2392, 0.4682]], "relaxed_in": "r²SCAN+rVV10", "starting_structure": "a calculated one from the Materials Project"}, "ground_state": {"method": "r²SCAN+rVV10", "program": "dft", "energy_above_hull_meV_per_atom": 31, "magnetic_order": "none"}, "notes_on_the_results": {"notes": ["The second strongest line, at 177 cm⁻¹, is 88% as strong as the strongest, so a small error could make them change places.", "The Born charges, as means over directions and each element's atoms, are 2.67 for Ge, −2.64 for Se and −2.70 for S. A line's dipole needn't follow from the mean Born charges, since their principal values run from 1.87 to 3.30 for Ge, from −3.44 to −1.76 for Se and from −3.33 to −1.61 for S."]}, "run_times": {"this_property": ["r²SCAN+rVV10 finite-difference Γ-point phonons with their ground state (8 atoms, 120 k-points): 42 s on 16 vCPUs (AMD EPYC).", "r²SCAN DFPT permittivity and Born charges with their ground state (8 atoms, 120 k-points, 360-point k-mesh for the density and further k-points of its own for the field's response): 6.0 min on 4 vCPUs (Intel Xeon Platinum 8488C).", "Together these used 35 vCPU-minutes."]}}